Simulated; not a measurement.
{"formula": "CsCdCl3", "space_group": "Pm-3m", "property": "Bader charges", "method": {"name": "r²SCAN+rVV10, with Bader's analysis of the density", "program": "our DFT code", "known_error": "In our tests on over 100 crystals, our DFT code's and VASP's mean charges of an element differed by 0.01 e in the median, and by about 0.3 e at most, in perchlorates, where our DFT code's match a calculation with all the electrons."}, "notes": ["A Bader charge is not an oxidation state: in a salt it's usually smaller, and in an alloy it also counts how the atoms share the space.", "Our own script averages the atoms' charges, and gives any maximum of the density on a bond between two like atoms of a non-metal or metalloid to those atoms.", "The remaining notes are on the crystal's structure and ground state.", "The gap of a halide in r²SCAN+rVV10 is typically 25 to 35% too narrow, by our tests."], "values": {"mean_charges_e": {"Cs": 0.88, "Cd": 1.24, "Cl": -0.71}, "mean_basin_volumes_Å3": {"Cs": 36.6, "Cd": 15.4, "Cl": 30.0}}, "structure": {"cell": {"a": 5.218}, "sites": [["Cs", "1a", 0, 0, 0], ["Cd", "1b", 0.5, 0.5, 0.5], ["Cl", "3c", 0, 0.5, 0.5]], "relaxed_in": "r²SCAN+rVV10", "starting_structure": "a calculated one from the Materials Project"}, "ground_state": {"method": "r²SCAN+rVV10", "program": "our DFT code", "energy_above_hull_meV_per_atom": 0, "magnetic_order": "none"}, "run_times": {"this_property": ["Our DFT code, r²SCAN+rVV10 single point with Bader charges (5 atoms, 256 k-points): 6 s on 4 vCPUs (AMD EPYC)."]}}